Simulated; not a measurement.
{"formula": "Tl3Cr2UTe6", "space_group": "C2/m", "property": "relaxed structure and formation energy", "method": {"name": "r²SCAN+rVV10", "program": "dft", "known_error": "On compounds of Pa to Cm in our tests, with or without rVV10, it missed over 50 measured formation enthalpies by 0.07 to 0.08 eV per atom and 147 volumes by 2.2% on average. Its competing phases and elements may have used any of our builds. Put on one zero, their energies agreed within 0.13 meV per atom in nine of ten, but about one magnetic run in fifty ended in another state."}, "notes": ["A learned potential took the relaxation's first steps, and DFT finished it. No distortion of lower symmetry was looked for, except any that an order of spins or orbitals brings, so the crystal may be unstable against one.", "The values with spin–orbit coupling rest on a further run, with no atom moved and the spins started along c. All the others leave it out. With Pa to Cm we haven't tested the coupling's effect on the formation energy against measurement, and it can differ much between functionals and between programs.", "The hull is built from a list of measured and predicted phases of these elements, in the same method. Most of those were relaxed by a learned potential and then loosely by DFT, which in a few left the potential's cell as it was.", "In our tests the cohesive energies of 22 transition metals missed by 0.4 eV per atom on average, and a compound carries its elements' errors in proportion.", "In our tests the cohesive energies of Th to Cm missed by up to 1 eV per atom.", "Without spin–orbit coupling, which lowers free atoms of Tl, Pb, Bi and Po, the cohesive energy is too high.", "The states at the Fermi level are averaged over about 0.1 eV.", "A label such as Tl1 counts that element's sites, in the structure's order.", "Our list of phases has no other structure of this formula, so none was compared.", "A partly filled 5f shell has several states in r²SCAN, and a calculation can end in one that is up to 0.1 eV per atom above the lowest, with another gap and another ranking of the magnetic orders. In our tests, r²SCAN's volumes for metals with moments on uranium ran from 4% too small to 7% too large.", "The moments on uranium are the spins alone, without the orbital moment, which opposes the spin and is usually as large or larger. The real moments on uranium, and their order, may be quite different, and in many such metals they vanish.", "Uranium has no stable isotope, so this crystal is radioactive.", "DFT can miss strong correlation in the 5f bands of uranium, so the real states at the Fermi level may be quite different.", "r²SCAN+rVV10 can give a metal moments that are too large, or that the real one lacks, and can choose the wrong order."], "structure": {"cell": {"a": 7.275, "b": 12.511, "c": 8.421, "beta": 106.9}, "sites": [["Tl", "2a", 0, 0, 0], ["Tl", "4g", 0, 0.3462, 0], ["Cr", "4h", 0, 0.1676, 0.5], ["U", "2d", 0, 0.5, 0.5], ["Te", "4i", 0.2041, 0, 0.6938], ["Te", "8j", 0.2479, 0.3201, 0.7036]], "relaxed_in": "r²SCAN+rVV10", "before_relaxation": {"source": "a calculated one from the Alexandria database", "space_group": "C2/m", "cell": {"a": 7.22, "b": 12.461, "c": 8.623, "beta": 106.37}, "sites": [["Tl", "2a", 0, 0, 0], ["Tl", "4g", 0, 0.3429, 0], ["Cr", "4h", 0, 0.1673, 0.5], ["U", "2d", 0, 0.5, 0.5], ["Te", "4i", 0.2071, 0, 0.6921], ["Te", "8j", 0.2447, 0.3217, 0.6983]]}}, "values": {"formation_energy_eV_per_atom": -0.538, "energy_above_hull_meV_per_atom": 29, "cohesive_energy_eV_per_atom": 3.5, "band_gap_eV": 0.0, "states_at_fermi_level_per_eV_per_atom": 0.26, "unenhanced_sommerfeld_coefficient_mJ_per_K2_per_mol_of_atoms": 0.6, "density_g_per_cm3": 7.79, "volume_Å3_per_atom": 30.56, "magnetic_order": "ferromagnetic", "kind_of_order_is_decided_in_this_method": true, "net_moment_μB_per_formula_unit": 9.01, "formation_energy_with_spin_orbit_eV_per_atom": -0.503, "band_gap_with_spin_orbit_eV": 0.0, "states_at_fermi_level_with_spin_orbit_per_eV_per_atom": 0.29, "dimensions_of_bonding": 3, "is_polar": false, "nearest_neighbours_Å": {"Cr–Te": 2.8, "U–Te": 3.06, "Tl–Te": 3.33}, "neighbours": {"Tl1": "6 Te (2 at 3.33 and 4 at 3.46 Å)", "Tl2": "6 Te (2 at 3.36, 2 at 3.43 and 2 at 3.49 Å)", "Cr": "6 Te (2 at 2.80, 2 at 2.83 and 2 at 2.86 Å) [CrTe₆ octahedron, angles 83 to 95°]", "U": "6 Te (2 at 3.06 and 4 at 3.08 Å) [UTe₆ octahedron, angles 85 to 95°]", "Te1": "2 Cr at 2.80 Å, 1 U at 3.06 Å and 3 Tl (1 at 3.33 and 2 at 3.43 Å)", "Te2": "2 Cr at 2.83 and 2.86 Å, 1 U at 3.08 Å and 3 Tl (1 at 3.36, 1 at 3.46 and 1 at 3.49 Å)"}, "shortest_distances_of_other_pairs_Å": {"Tl–Tl": 3.85}, "lowest_mixture_of_other_formulas": [{"formula": "TlCrTe2", "space_group": "P-3m1", "share_of_atoms": 0.667, "formation_energy_eV_per_atom": -0.432, "structure_is_from": "the Materials Project"}, {"formula": "TlUTe2", "space_group": "R-3m", "share_of_atoms": 0.333, "formation_energy_eV_per_atom": -0.839, "structure_is_from": "OQMD"}], "energy_above_that_mixture_meV_per_atom": 29}, "notes_on_the_results": {"notes": ["Through its 6 Te, each Tl shares edges with 6 Tl, 4 Cr and 2 U, and corners with 4 Cr and 2 U. Through its 6 Te, Cr shares edges with 6 Tl, 3 Cr and 3 U, and corners with 6 Tl. Through its 6 Te, U shares edges with 6 Tl and 6 Cr, and corners with 6 Tl.", "The formation energy is relative to hcp Tl, antiferromagnetic bcc Cr, α-U and trigonal Te."]}, "run_times": {"relaxation_and_ground_state": ["The learned potential PET-OMat, first guess at the structure, which DFT may not use (12 atoms): 12 s on 4 vCPUs (AMD EPYC).", "r²SCAN+rVV10 single point (12 atoms, 24 k-points, spin-polarised): 30 s on 4 vCPUs (Intel Xeon).", "r²SCAN+rVV10 single point, 15 runs (spin-polarised, light settings): from 8 s (12 atoms, 96 k-points) to 70 s (24 atoms, 48 k-points) on 16 vCPUs, summing to 7.9 min.", "r²SCAN+rVV10 relaxation, 5 runs (spin-polarised): from 2.3 min (12 atoms, 288 k-points, 2 steps) to 42 min (48 atoms, 72 k-points, 4 steps) on 16 vCPUs, summing to 83 min.", "r²SCAN+rVV10 single point, 3 runs (spin-polarised, light settings): from 80 s (12 atoms, 100 k-points) to 3.7 min (24 atoms, 60 k-points) on 16 vCPUs (Intel Xeon), summing to 7.7 min.", "r²SCAN+rVV10 single point with band energies, 3 runs (12 atoms, 288 k-points, spin-polarised): from 44 s (bands at 196 k-points) to 1.8 min (bands at 31 k-points) on 16 vCPUs, summing to 4.2 min.", "r²SCAN+rVV10 single point with density of states (12 atoms, 48 k-points, 384-point k-mesh for the density of states, spin-polarised): 21 s on 16 vCPUs (Intel Xeon).", "r²SCAN+rVV10+SOC single point with density of states (12 atoms, 48 k-points, 384-point k-mesh for the density of states): 3.0 min on 16 vCPUs (Intel Xeon).", "Together these used 28 vCPU-hours."]}}